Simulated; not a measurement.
{"formula": "Sr4Hf3O10", "space_group": "I4/mmm", "property": "pair of antisites", "of": {"defect": "Hf and Sr on each other's sites", "charge": 0}, "method": {"name": "r²SCAN supercell, relaxed in a fixed cell", "program": "dft", "known_error": "It wasn't checked against measurement; in seven tests a larger cell changed it by up to 0.34 eV, and may change it by more where the two atoms aren't neighbours or leave their sites."}, "notes": ["Only the neutral defect was calculated, though in a crystal with a gap a charged one may cost less.", "An element's sites are numbered in the order in which the structure lists them.", "The values leave out spin–orbit coupling.", "The remaining notes are on the crystal's structure and ground state.", "The gap in r²SCAN is typically 20 to 30% too narrow, by our tests."], "caution": "The crystal's structure or ground state is in some doubt; see the notes after the results.", "structure": {"cell": {"a": 4.112, "c": 29.121}, "sites": [["Sr", "4e", 0, 0, 0.2957], ["Sr", "4e", 0, 0, 0.4303], ["Hf", "2a", 0, 0, 0], ["Hf", "4e", 0, 0, 0.1424], ["O", "4c", 0, 0.5, 0], ["O", "4e", 0, 0, 0.0708], ["O", "4e", 0, 0, 0.2132], ["O", "8g", 0, 0.5, 0.1409]], "relaxed_in": "r²SCAN", "starting_structure": "a calculated one from the Materials Cloud three-dimensional crystals database, as copied in the data set Massive Atomic Diversity"}, "values": {"energy_to_exchange_two_nearby_atoms_eV": null}, "ground_state": {"method": "r²SCAN", "program": "dft", "energy_above_hull_meV_per_atom": 30, "magnetic_order": "none"}, "notes_on_the_results": {"notes": ["Its energy isn't settled. The crystal itself has a lower form, into which the defect lets it relax. With both atoms back on their own sites, the supercell of 136 atoms relaxes to 24 meV per atom under the crystal, or 3.21 eV in all. There O has moved furthest, by 0.39 Å, and to within 0.1 Å the space group is Pc. In a supercell of 136 atoms that repeats every 11.6 Å, the calculation gave 3.54 eV for the exchange of Hf2–Sr1 (3.42 Å). The swap is set against the supercell relaxed without it, which lies 3.21 eV under the undistorted crystal. A lone swap's energy in this crystal may be very different, so nothing here counts as a value. A learned potential (PET-OMat) finds the crystal itself ready to distort, as DFT does, so DFT started from the undistorted crystal. Other minima weren't looked for, and one may be lower.", "The remaining notes are on the crystal's structure and ground state.", "Another structure of this formula, one from the Materials Project in space group Cmce, lies 20 meV per atom below the crystal."]}, "run_times": {"this_property": ["The learned potential PET-OMat, relaxations of a supercell with an antisite pair (136 atoms, 4 defect positions): 2.3 min on 16 vCPUs (AMD EPYC).", "r²SCAN relaxation in a fixed cell, 5 runs (136 atoms, 4 k-points): from 93 s (6 steps) to 4.0 min (15 steps) on 16 vCPUs (AMD EPYC), summing to 13 min.", "r²SCAN single point, 10 runs (136 atoms): from 88 s (4 k-points, spin-polarised) to 2.3 min (12 k-points) on 16 vCPUs (AMD EPYC), summing to 18 min.", "r²SCAN single point, 2 runs (17 atoms): 15 s (96 k-points) and 15 s (32 k-points) on 4 vCPUs (AMD EPYC).", "Together these used 8.7 vCPU-hours.", "Its runs, timed or not, include those on the perfect crystal."]}}